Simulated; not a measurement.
{"material": "amorphous B₅₉P₂₃Al₁₈ oxide", "nominal_atomic_percent": {"Al": 6.59, "B": 21.61, "O": 63.37, "P": 8.42}, "how_its_cells_were_made": "The learned potential PET-MAD-S 1.6 cooled 6 melts of about 98 atoms (starting temperature 3400 to 4100 K) at 93 to 110 K/ps, with its pressure corrected to DFT's, to 45% of their starting temperature, and then to 300 K in a few ps. VASP, in r²SCAN+rVV10 without spin, then relaxed each glass's atoms and volume at 0 K. Springs kept the hot anions from pairing. So fast a quench leaves more disorder than a real glass has, and the composition may really crystallise or unmix.", "cells": 6, "density": {"method": "The volume that VASP's r²SCAN+rVV10 gave after the learned potential's quench.", "known_error": "It was 4% from the measured density (root mean square) in 45 oxide glasses and dense films.", "g_per_cm3": 2.17}, "thermal_conductivity": {"method": "Calculated by the harmonic theory of Allen and Feldman, in r²SCAN+rVV10 without spin, by our plane-wave PAW DFT code. That relaxed each cell's atoms again at its volume, to 0.003 eV/Å, and found its force constants by perturbation theory, at 500 eV and Γ. They were interpolated to 4×4×4 wavevectors, with the long-ranged forces of the Born charges. A mode's diffusivity sums its couplings to the others by the heat flux, and we gave that sum's delta function a Gaussian's standard deviation of 1.8 to 1.9 meV, which is four spacings of the lower half of the modes. The modes have Bose–Einstein statistics, and the structure is frozen at every temperature. Anharmonicity, the long free paths of sound waves, any electrons' heat and a film's interfaces are left out.", "known_error": "It usually reads low, and it failed its check on films. For about 55 bulk oxide glasses at room temperature, it gave a median 0.8 of the measured value, and 0.65 to 1.1 for eight in ten. About a quarter of those were measured as diffusivities, which we multiplied by our own heat capacities. For 19 oxide and nitride films the median was 0.8 too, but that range was 0.5 to 1.6, and it predicted the changes between one laboratory's films no better than assuming none. In–Zn and In–Ga–Zn oxides read 0.45 to 0.75, and no oxide of Hf or Zr could be checked. Other temperatures are nearly unchecked, and the cold values can be much lower still, as Si₃N₄'s was at 100 K.", "numerical_tests": "In tests on three to fourteen oxide cells each, other k-points, a higher cutoff or HSE06 moved the value at 300 K by under 2%. Twice the atoms moved Al₂O₃'s by 2%, and SiO₂'s by −1 ± 8%. VASP's force constants, with our own sum, agreed within 3% in two cells.", "at_300_k_w_per_m_k": 0.672, "its_standard_error_over_the_cells": 0.01, "by_cell_at_300_k_w_per_m_k": {"1": 0.718, "2": 0.627, "3": 0.655, "4": 0.692, "5": 0.679, "6": 0.661}, "thermal_diffusivity_at_300_k_mm2_per_s": 0.382, "by_temperature_w_per_m_k": {"100 K": 0.337, "150 K": 0.455, "200 K": 0.545, "250 K": 0.616, "300 K": 0.672, "400 K": 0.756, "500 K": 0.814, "600 K": 0.856}}, "minimum_thermal_conductivity": {"method": "Cahill and Pohl's formula, for comparison, with the speeds of sound from Voigt's averages of VASP's r²SCAN+rVV10 elastic constants. For those a learned potential proposed how the ions follow a strain.", "known_error": "For about 75 oxides and nitrides, the value at 300 K was a median 1.0 times the measured one, and 0.7 to 1.6 for eight in ten. Such cells' Young's moduli average about a fifth under the measured ones, so the speeds are probably a tenth low.", "longitudinal_and_transverse_speeds_km_per_s": [4.79, 2.81], "at_300_k_w_per_m_k": 0.95, "at_high_temperature_w_per_m_k": 1.1}, "thermodynamics": {"method": "Our harmonic sums over the same r²SCAN+rVV10 modes of our DFT code, at constant volume.", "known_error": "They weren't checked against measurements. They leave out anharmonicity, expansion, the glass transition and the configurational entropy.", "heat_capacity_j_per_g_k": {"100 K": 0.301, "150 K": 0.452, "200 K": 0.588, "250 K": 0.707, "300 K": 0.81, "400 K": 0.974, "500 K": 1.09, "600 K": 1.18}, "vibrational_entropy_at_300_k_j_per_k_and_mole_of_atoms": 13.6, "zero_point_energy_mev_per_atom": 118.0}, "vibrations": {"method": "Our sums over the same harmonic r²SCAN+rVV10 modes and Allen–Feldman diffusivities of our DFT code, with the cells pooled. A participation ratio is 1 where all atoms share a mode's energy equally.", "known_error": "They weren't checked against measurements. In four cells of various glasses, VASP's wavenumbers agreed within about 5 cm⁻¹ (root mean square). So small a cell describes the lowest band poorly, and overstates a localised mode's participation ratio.", "columns": ["per cent of the modes", "their mean diffusivity in mm²/s", "per cent of the conductivity at 300 K", "their mean participation ratio at Γ", "per cent of the infrared intensity at Γ, by the Born charges of every cell"], "by_wavenumber_per_cm": {"0 to 100": [7.3, 0.659, 22.7, 0.42, 0.1], "100 to 200": [11.3, 0.487, 25.1, 0.4, 0.2], "200 to 300": [9.0, 0.418, 15.9, 0.39, 0.7], "300 to 400": [8.7, 0.35, 11.6, 0.38, 1.8], "400 to 500": [9.0, 0.281, 8.4, 0.4, 4.1], "500 to 600": [8.0, 0.269, 6.0, 0.4, 5.1], "600 to 700": [9.8, 0.224, 4.9, 0.29, 5.5], "700 to 800": [6.0, 0.184, 2.0, 0.29, 3.7], "800 to 900": [4.1, 0.148, 0.8, 0.22, 4.3], "900 to 1000": [2.6, 0.106, 0.3, 0.18, 3.7], "1000 to 1100": [4.5, 0.141, 0.5, 0.15, 11.9], "1100 to 1200": [5.8, 0.216, 0.7, 0.2, 18.5], "1200 to 1300": [4.6, 0.269, 0.5, 0.2, 13.9], "1300 to 1400": [3.1, 0.211, 0.2, 0.13, 6.9], "1400 to 1500": [3.0, 0.217, 0.1, 0.1, 12.1], "1500 to 1600": [2.8, 0.237, 0.1, 0.1, 6.7], "1600 to 1700": [0.2, 0.066, 0.0, 0.05, 0.6], "1700 to 1800": [0.1, 0.001, 0.0, 0.03, 0.0]}}, "dielectric_response": {"method": "Perturbation theory in r²SCAN+rVV10 by our DFT code, on a shifted 2×2×2 mesh, with the ions' part from the harmonic modes at Γ. One soft mode can dominate that part in a cell, so these are medians over every cell.", "known_error": "These weren't themselves checked against measurements. In 356 oxide cells both constants were a median 2% above those of a method in VASP, whose static constant erred by about 25% against measured oxides. That one was 1.6 to 1.8 times too high for five of nine films with much La or Zr, and only 0.4 to 0.6 of the four highest measured constants, those of Nb₂O₅, SrTa₂O₆, LaLuO₃ and a bismuth borate.", "electronic_dielectric_constant": 2.23, "static_dielectric_constant": 4.21, "mean_born_charges_e": {"Al": 2.84, "B": 2.26, "O": -1.54, "P": 3.53}}, "run_times": ["r²SCAN+rVV10 relaxation, perturbation theory with a field and Allen–Feldman sums in our DFT code, 6 runs (98 to 99 atoms): 325 to 422 s each on 16 vCPUs (AMD EPYC)."]}